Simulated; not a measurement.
{"formula": "FeRh4CuIn2", "space_group": "P4/mmm", "property": "relaxed structure and formation energy", "method": {"name": "r²SCAN", "program": "dft", "known_error": "On magnetic metals in our tests, it missed measured formation enthalpies by 0.08 eV per atom and volumes by 2% on average. Its competing phases and elements may have used any of our builds. Put on one zero, their energies agreed within 0.13 meV per atom in nine of ten, but about one magnetic run in fifty ended in another state."}, "notes": ["A learned potential took the relaxation's first steps, and DFT finished it. No distortion of lower symmetry was looked for, except any that an order of spins or orbitals brings, so the crystal may be unstable against one.", "The hull is built from a list of measured and predicted phases of these elements, in the same method. Most of those were relaxed by a learned potential and then loosely by DFT, which in a few left the potential's cell as it was.", "In our tests the cohesive energies of 22 transition metals missed by 0.4 eV per atom on average, and a compound carries its elements' errors in proportion.", "The states at the Fermi level are averaged over about 0.1 eV.", "A label such as In1 counts that element's sites, in the structure's order.", "Our list of phases has no other structure of this formula, so none was compared.", "r²SCAN puts the magnetic metals Cr, Fe and Co too low in energy beside many of their compounds, so one that has been made can seem unstable, most of all where that element is among its competing phases. In our tests, the formation energies of CoSb, Co₂P, Zr₂Co, HfCo₂, FeGe, FeSi and Cr₃Si lay about 0.1 to 0.2 eV per atom above measured ones, but those of Pt's alloys with Cr or Fe (CrPt₃, FePt, FePt₃ and Fe₃Pt) lay about as far below.", "r²SCAN can give a metal moments that are too large, or that the real one lacks, and can choose the wrong order."], "structure": {"cell": {"a": 4.365, "c": 6.199}, "sites": [["Fe", "1a", 0, 0, 0], ["Rh", "4i", 0, 0.5, 0.2475], ["Cu", "1d", 0.5, 0.5, 0.5], ["In", "1b", 0, 0, 0.5], ["In", "1c", 0.5, 0.5, 0]], "relaxed_in": "r²SCAN", "before_relaxation": {"source": "a calculated one from the Open Quantum Materials Database", "space_group": "P4/mmm", "cell": {"a": 4.402, "c": 6.27}, "sites": [["Fe", "1a", 0, 0, 0], ["Rh", "4i", 0, 0.5, 0.2458], ["Cu", "1d", 0.5, 0.5, 0.5], ["In", "1b", 0, 0, 0.5], ["In", "1c", 0.5, 0.5, 0]]}}, "values": {"formation_energy_eV_per_atom": -0.313, "energy_above_hull_meV_per_atom": 24, "cohesive_energy_eV_per_atom": 4.7, "band_gap_eV": 0.0, "states_at_fermi_level_per_eV_per_atom": 0.31, "unenhanced_sommerfeld_coefficient_mJ_per_K2_per_mol_of_atoms": 0.73, "density_g_per_cm3": 10.69, "volume_Å3_per_atom": 14.77, "magnetic_order": "ferromagnetic", "kind_of_order_is_decided_in_this_method": true, "net_moment_μB_per_formula_unit": 4.88, "dimensions_of_bonding": 3, "is_polar": false, "nearest_neighbours_Å": {"Fe–Rh": 2.67, "Rh–In": 2.67, "Rh–Cu": 2.69}, "neighbours": {"Fe": "8 Rh at 2.67 Å and 6 In (4 at 3.09 and 2 at 3.10 Å)", "Rh": "2 Fe at 2.67 Å, 4 In (2 at 2.67 and 2 at 2.69 Å), 2 Cu at 2.69 Å and 6 Rh (1 at 3.07, 4 at 3.09 and 1 at 3.13 Å)", "Cu": "8 Rh at 2.69 Å and 6 In (4 at 3.09 and 2 at 3.10 Å)", "In1": "8 Rh at 2.69 Å, 4 Cu at 3.09 Å and 2 Fe at 3.10 Å", "In2": "8 Rh at 2.67 Å, 4 Fe at 3.09 Å and 2 Cu at 3.10 Å"}, "lowest_mixture_of_other_formulas": [{"formula": "Rh6CuIn5", "space_group": "Cmmm", "share_of_atoms": 0.6, "formation_energy_eV_per_atom": -0.448, "structure_is_from": "Alexandria"}, {"formula": "Fe3Rh4Cu", "space_group": "R-3m", "share_of_atoms": 0.333, "formation_energy_eV_per_atom": -0.207, "structure_is_by_analogy": true}, {"formula": "Cu", "share_of_atoms": 0.033}, {"formula": "Rh", "share_of_atoms": 0.033}], "energy_above_that_mixture_meV_per_atom": 24}, "notes_on_the_results": {"notes": ["The formation energy is relative to ferromagnetic bcc Fe, fcc Rh, fcc Cu and tetragonal In."]}, "run_times": {"relaxation_and_ground_state": ["The learned potential PET-OMat, first guess at the structure, which DFT may not use (8 atoms): 11 s on 4 vCPUs (AMD EPYC).", "r²SCAN single point, 11 runs: from 9 s (8 atoms, 392 k-points, light settings) to 33 s (16 atoms, 200 k-points, spin-polarised, light settings) on 4 vCPUs (AMD EPYC), summing to 3.8 min.", "r²SCAN single point, 4 runs (spin-polarised): from 16 s (16 atoms, 384 k-points) to 25 s (32 atoms, 98 k-points, light settings) on 16 vCPUs (AMD EPYC), summing to 79 s.", "r²SCAN relaxation, 2 runs (spin-polarised): 10 s (8 atoms, 288 k-points, 5 steps) and 12 s (16 atoms, 144 k-points, 4 steps) on 16 vCPUs (AMD EPYC).", "r²SCAN single point with band energies (8 atoms, 720 k-points, bands at 186 k-points, spin-polarised): 18 s on 16 vCPUs (AMD EPYC).", "Together these used 48 vCPU-minutes."]}}